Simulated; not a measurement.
{"formula": "Ba3Ca2As4", "space_group": "C2/m", "property": "optical response and colour of a metal", "method": {"name": "r²SCAN+rVV10", "program": "dft", "known_error": "In our tests on 21 metals, its reflectance near 633 nm missed the measured one by 4 percentage points in the median, but by 19 to 28 in copper, TiN and AuAl₂, and in an earlier test by 38 in VN."}, "notes": ["The spectrum is that of independent particles, without local fields or spin–orbit coupling. The free electrons' damping isn't calculated, but taken as 0.1 eV. The transitions between bands are smeared by 0.1 eV, and their lifetimes, which would smooth peaks and dips, are left out.", "A reflectance is a flat surface's at normal incidence, and the colour is that of its mirror reflection in daylight. They and ε are means over polarisations. The film is free-standing and has that mean ε, and the sunlight is AM1.5G. The sphere is far smaller than the wavelength, and a value for a range is a mean over photon energy."], "caution": "Some of these results are doubtful; see the notes after them.", "structure": {"cell": {"a": 17.297, "b": 4.928, "c": 7.199, "beta": 108.87}, "sites": [["Ba", "2a", 0, 0, 0], ["Ba", "4i", 0.138, 0, 0.5602], ["Ca", "4i", 0.3302, 0, 0.0014], ["As", "4i", 0.2109, 0, 0.2013], ["As", "4i", 0.4937, 0, 0.3224]], "relaxed_in": "r²SCAN+rVV10", "starting_structure": "a calculated one from the Alexandria database"}, "values": {"unscreened_plasma_energy_of_free_electrons_eV": null, "polarisation_of_plasmon_and_onset": "none, as they are those of the mean ε", "lowest_plasmon_eV": null, "interband_onset_eV": 0.35, "reflectance_percent": {"450 nm": 36, "550 nm": 35, "633 nm": 33, "650 nm": 32}, "permittivity_at_633_nm": {"ε1": 13, "ε2": 2.8}, "interband_ε2": {"0.5 eV": 1.5, "0.75 eV": 0.66, "1 eV": 0.84, "1.25 eV": 0.84, "1.5 eV": 0.75, "2 eV": 3.4, "3 eV": 9.7, "5 eV": 7.3}, "colour_CIELAB": {"L*": 66, "a*": -2, "b*": -2, "C*": 3}, "sunlight_absorbed_by_an_opaque_piece_percent": 70, "daylight_through_a_10_nm_film_percent": 48, "width_of_hyperbolic_range_eV": 0.0, "absorption_of_a_small_sphere_in_water_um2_per_um3": {"400 to 700 nm": 7.1, "700 to 1350 nm": 0.63}, "mean_interband_ε2_from_800_to_2500_nm": 0.84}, "ground_state": {"method": "r²SCAN+rVV10", "program": "dft", "energy_above_hull_meV_per_atom": 51, "magnetic_order": "none"}, "notes_on_the_results": {"notes": ["In this method it is a semimetal, whose few free carriers depend on how the Fermi level is smeared. Their plasma energy comes out about 0.2 eV (0.3 at 5° from c, 0.2 along b and 0.1 nearly perpendicular to the bc plane), which is too rough to count as a value, and the plasmon gets none either.", "Up to 8 eV, the mean ε₂ of the transitions between bands has local peaks of 1.6 at 0.5 eV and 9.9 at 4.4 eV. It first reaches 1 at 0.35 eV.", "At 633 nm, depending on the polarisation, the reflectance runs from 29 to 38%, a contrast of 9 points.", "The absorption of a small sphere of it in water has no strong, clear peak between 0.5 and 5 eV, but rises to 61 μm² per μm³ by 5 eV. The sphere's plasmon needs ε₁ near −3.5 and a small ε₂.", "From 4.47 eV to 5.51 eV, ε₁ is negative for one polarisation and positive for another. But to count as hyperbolic it has to be larger in size than ε₂ in both, and no such range is 0.05 eV wide. Within that stretch it comes nearest at 4.92 eV, where ε is −2.1 + 7.8i nearly perpendicular to the ab plane and 1.7 + 7.3i along b.", "The remaining notes are on the crystal's structure and ground state.", "The ground state's bands, in r²SCAN+rVV10, touch or overlap only slightly, and that functional can close a real gap."]}, "run_times": {"this_property": ["r²SCAN+rVV10 single point with independent-particle optics (9 atoms, 135 k-points, 158 bands, k·p interpolation between the k-points): 94 s on 4 vCPUs (AMD EPYC)."]}}